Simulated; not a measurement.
{"material": "BaZr₀.₂₅Hf₀.₇₅O₃/PbZrO₃ on PbZrO₃(001)", "family": "junctions of perovskite oxides", "design": {"substrate": "PbZrO3", "face": "001", "first": "BaZr0.25Hf0.75O3", "second": "PbZrO3"}, "junction": "BaZr₀.₂₅Hf₀.₇₅O₃/PbZrO₃ on PbZrO₃(001)", "structure": "perovskite", "substrate": "PbZrO₃", "face": "(001)", "method": {"program": "dft", "version": "0.2.0 for most permittivities and relaxations of superlattices", "settings": "PAW at 520 eV. Each layer is relaxed in r²SCAN as a strained bulk crystal. Its band edges are those of a dielectric-dependent hybrid, which is PBE0 with its share of exact exchange set once to the inverse of the layer's electronic permittivity in r²SCAN. r²SCAN adds the shifts from a finer k-mesh and from spin–orbit coupling. The potentials at the atoms of an r²SCAN superlattice line up the two layers, whose middles are held while the interfaces relax, and the barriers are the mean of its two interfaces'."}, "check_against_measurements": {"summary": "The barrier for holes was compared with five measured junctions (Schafranek et al., 2011; Treske et al., 2015; Baniecki et al., 2017; Kim et al., 2019; Hoffmann et al., 2026), which are too few for a verdict. Two of the five are photoemission values that their authors think 0.3 and 0.4 eV too small, and two more junctions were left out since laboratories disagree. Its mean error was 0.58 eV in a value, more than the measured values' mean size of 0.34 eV, and 0.43 eV in a change between two junctions, which beats predicting no change (0.73 eV) only through one of the five. Two barriers calculated as 1.1 eV were measured as 0.16 and 0.30 eV, and one calculated as −0.54 eV as 0.15 eV. HSE06, which hadn't been chosen beforehand, did better on the same five, with 0.37 eV in a value and 0.16 eV in a change. The barrier for electrons did worse than predicting no change, with a mean error of 1.2 eV on six junctions, whose values were derived from valence offsets and gaps, or from tunnelling fits that their authors call underestimates (Kim et al., 2017 and 2019; Cho et al., 2021). Alloys and the gaps are unchecked.", "properties": {"barrier for holes": {"bar": "missed, with too few cases, an error in a change of 0.43 eV, against a bar of 0.35 and 0.73 for predicting no change, and an error in a value of 0.58 eV, against a bar of 0.17", "least_change_taken_as_resolved": "0.75 eV"}}, "failed": {"barrier for electrons": "an error in a change of 0.83 eV, against a bar of 0.13 and 0.27 for predicting no change"}}, "warnings": "An alloy is one small ordered cell, the interfaces are undoped, and the atoms don't vibrate. Whether a layer could be grown, or would relax its strain, separate or take another structure, is untested. Each bulk layer keeps a centre of inversion, so a ferroelectric is calculated unpolarised. The superlattice's free planes can polarise. In five junctions with a titanate, barring their moves in the plane changed the r²SCAN line-up by up to 0.05 eV. Relaxed in the DFT code's r²SCAN, eleven alloys' lattice constants lay from 0.1% below to 0.8% above the interpolated ones, so an alloy's strains can be out by that much. Two B cations in equal amounts are in rock-salt order, whose gap may be far from a random alloy's. The layers share an AO plane at one interface and a BO₂ plane at the other, and the barriers are the mean of the two. Those planes leave no charge even where the cations' valences differ, so any electron gas is left out.", "definitions": "The barrier for electrons is the second layer's conduction edge less the first's, and that for holes is the first's valence edge less the second's. Of the four methods, the last is the result, and the only one that the check against measurements speaks of. The substrate only sets the lattice in the plane. Strain is positive under tension, against a lattice that in an alloy is interpolated linearly between calculated ones.", "barriers_from_the_first_layer_into_the_second_eV": {"r²SCAN": {"electrons": -0.486, "holes": -0.486}, "HSE06": {"electrons": -0.606, "holes": -0.768}, "dielectric-dependent hybrid": {"electrons": -0.777, "holes": -1.026}, "that hybrid with spin–orbit coupling": {"electrons": -1.051, "holes": -1.019}}, "calculated_alignment": "straddling (type I)", "layers": [{"material": "BaZr₀.₂₅Hf₀.₇₅O₃", "is_an_ordered_model_of_an_alloy": true, "strains_along_the_cell_vectors_in_the_plane_percent": [-1.2, -1.2], "principal_strains_in_the_plane_percent": [-1.2, -1.2], "strain_along_the_growth_percent": 0.69, "mean_bonds_A": {"Zr–O": 2.091, "Hf–O": 2.079}, "mean_B_O_B_angles_degrees": {"in the plane": 174.1, "across the plane": 180.0}, "electronic_permittivity_r2scan": 4.38, "share_of_exact_exchange": 0.228, "orbitals_of_the_edges_r2scan": {"valence": {"O 2p": 0.999}, "conduction": {"Zr 4d": 0.33, "Hf 5d": 0.666}}, "gap_eV": {"r²SCAN": 4.092, "HSE06": 5.08, "dielectric-dependent hybrid": 5.629, "that hybrid with spin–orbit coupling": 5.565}, "structure_before_relaxing_A": {"symbols": ["O", "O", "O", "O", "O", "O", "O", "O", "O", "O", "O", "O", "Zr", "Hf", "Hf", "Hf", "Ba", "Ba", "Ba", "Ba"], "cell": [[5.846, 0.0, 0.0], [0.0, 5.846, 0.0], [0.0, 0.0, 8.428831]], "positions": [[1.31535, 1.60765, -0.210718], [4.23835, 1.31535, 0.210718], [1.60765, 4.53065, -0.210718], [4.53065, 4.23835, 0.210718], [0.292303, 0.0, 2.107208], [2.630697, 2.923, 2.107208], [1.31535, 1.60765, 4.425134], [4.23835, 1.31535, 4.003697], [1.60765, 4.53065, 4.425134], [4.53065, 4.23835, 4.003697], [-0.292303, 0.0, 6.321623], [3.215303, 2.923, 6.321623], [0.0, 0.0, 0.0], [2.923, 2.923, 0.0], [0.0, 0.0, 4.214415], [2.923, 2.923, 4.214415], [2.923, 0.0, 2.107208], [0.0, 2.923, 2.107208], [2.923, 0.0, 6.321623], [0.0, 2.923, 6.321623]]}, "structure_after_relaxing_A": {"symbols": ["O", "O", "O", "O", "O", "O", "O", "O", "O", "O", "O", "O", "Zr", "Hf", "Hf", "Hf", "Ba", "Ba", "Ba", "Ba"], "cell": [[5.846, 0.0, 0.0], [0.0, 5.846, 0.0], [3e-06, -3.6e-05, 8.425603]], "positions": [[1.377, 1.556403, 8.425592], [4.289559, 1.376997, 1.2e-05], [1.556445, 4.468967, 8.425591], [4.469004, 4.289561, 1.1e-05], [1.2e-05, 1e-06, 2.116604], [2.922992, 2.923005, 2.1075], [1.523445, 1.400323, 4.212812], [4.445661, 1.523426, 4.212789], [1.400343, 4.322538, 4.212814], [4.322559, 4.445641, 4.212791], [5.845992, -3.7e-05, 6.308999], [2.923011, 2.922959, 6.318103], [0.0, -0.0, -0.0], [2.923, 2.923, -0.0], [2e-06, -1.8e-05, 4.212801], [2.923002, 2.922982, 4.212801], [2.923021, 3.1e-05, 2.111938], [1.9e-05, 2.923044, 2.111936], [2.922983, -6.7e-05, 6.313665], [-1.6e-05, 2.92292, 6.313667]]}}, {"material": "PbZrO₃", "is_an_ordered_model_of_an_alloy": false, "strains_along_the_cell_vectors_in_the_plane_percent": [0.0, 0.0], "principal_strains_in_the_plane_percent": [0.0, 0.0], "strain_along_the_growth_percent": -0.1, "mean_bonds_A": {"Zr–O": 2.107}, "mean_B_O_B_angles_degrees": {"in the plane": 157.4, "across the plane": 157.4}, "electronic_permittivity_r2scan": 5.93, "share_of_exact_exchange": 0.169, "orbitals_of_the_edges_r2scan": {"valence": {"O 2p": 0.764, "Pb 6s": 0.226, "Pb 6p": 0.005}, "conduction": {"O 2s": 0.13, "O 2p": 0.056, "Zr 4s": 0.01, "Zr 5s": 0.012, "Zr 4d": 0.181, "Pb 6p": 0.611}}, "gap_eV": {"r²SCAN": 3.12, "HSE06": 3.706, "dielectric-dependent hybrid": 3.826, "that hybrid with spin–orbit coupling": 3.495}, "structure_before_relaxing_A": {"symbols": ["O", "O", "O", "O", "O", "O", "O", "O", "O", "O", "O", "O", "Zr", "Zr", "Zr", "Zr", "Pb", "Pb", "Pb", "Pb"], "cell": [[5.846, 0.0, 0.0], [0.0, 5.846, 0.0], [0.0, 0.0, 8.267]], "positions": [[1.31535, 1.60765, -0.206687], [4.23835, 1.31535, 0.206687], [1.60765, 4.53065, -0.206687], [4.53065, 4.23835, 0.206687], [0.292283, 0.0, 2.06675], [2.630717, 2.923, 2.06675], [1.31535, 1.60765, 4.340187], [4.23835, 1.31535, 3.926813], [1.60765, 4.53065, 4.340187], [4.53065, 4.23835, 3.926813], [-0.292283, 0.0, 6.20025], [3.215283, 2.923, 6.20025], [0.0, 0.0, 0.0], [2.923, 2.923, 0.0], [0.0, 0.0, 4.1335], [2.923, 2.923, 4.1335], [2.923, 0.0, 2.06675], [0.0, 2.923, 2.06675], [2.923, 0.0, 6.20025], [0.0, 2.923, 6.20025]]}, "structure_after_relaxing_A": {"symbols": ["O", "O", "O", "O", "O", "O", "O", "O", "O", "O", "O", "O", "Zr", "Zr", "Zr", "Zr", "Pb", "Pb", "Pb", "Pb"], "cell": [[5.846, 0.0, 0.0], [0.0, 5.846, 0.0], [0.0, 0.0, 8.258414]], "positions": [[1.268742, 1.652184, 7.945999], [4.191742, 1.270816, 0.312415], [1.654258, 4.575184, 7.945999], [4.577258, 4.193816, 0.312415], [0.409885, 0.046191, 2.064603], [2.513115, 2.969191, 2.064603], [1.268742, 1.652184, 4.441622], [4.191742, 1.270816, 3.816792], [1.654258, 4.575184, 4.441622], [4.577258, 4.193816, 3.816792], [5.436115, -0.046191, 6.19381], [3.332885, 2.876809, 6.19381], [0.0, -0.0, 0.0], [2.923, 2.923, 0.0], [0.0, -0.0, 4.129207], [2.923, 2.923, 4.129207], [2.966443, -0.073087, 2.064603], [-0.043443, 2.849913, 2.064603], [2.879557, 0.073087, 6.19381], [0.043443, 2.996087, 6.19381]]}}], "superlattice": {"thicknesses_A": {"BaZr₀.₂₅Hf₀.₇₅O₃": 23.2, "PbZrO₃": 26.8}, "atoms_held": [1, 3, 6, 8, 11, 14, 17, 20, 23, 26, 29, 31, 34, 36, 39, 42, 45, 48, 51, 53, 56, 59, 63, 66, 70, 73, 76, 79, 82, 85, 89, 92, 95, 98, 102, 105, 108, 111, 115, 118], "structure_before_relaxing_A": {"symbols": ["O", "O", "O", "O", "O", "O", "O", "O", "O", "O", "O", "O", "O", "O", "O", "O", "O", "O", "O", "O", "O", "O", "O", "O", "O", "O", "O", "O", "O", "O", "O", "O", "O", "Zr", "Zr", "Zr", "Hf", "Hf", "Hf", "Hf", "Hf", "Hf", "Hf", "Hf", "Ba", "Ba", "Ba", "Ba", "Ba", "Ba", "Ba", "Ba", "Ba", "Ba", "Ba", "O", "O", "O", "O", "O", "O", "O", "O", "O", "O", "O", "O", "O", "O", "O", "O", "O", "O", "O", "O", "O", "O", "O", "O", "O", "O", "O", "O", "O", "O", "O", "O", "O", "O", "O", "O", "O", "O", "O", "Zr", "Zr", "Zr", "Zr", "Zr", "Zr", "Zr", "Zr", "Zr", "Zr", "Zr", "Zr", "Zr", "Pb", "Pb", "Pb", "Pb", "Pb", "Pb", "Pb", "Pb", "Pb", "Pb", "Pb", "Pb", "Pb"], "cell": [[5.846, 0.0, 0.0], [0.0, 5.846, 0.0], [8e-06, -9.9e-05, 50.010254]], "positions": [[1.377005, 1.55634, 50.010243], [1.377, 1.556403, 8.425592], [1.377003, 1.556367, 16.851195], [4.289562, 1.376961, 8.425615], [4.289565, 1.376925, 16.851218], [1.55645, 4.468904, 50.010242], [1.556445, 4.468967, 8.425591], [1.556448, 4.468931, 16.851194], [4.469007, 4.289525, 8.425614], [4.46901, 4.289489, 16.851217], [1.2e-05, 1e-06, 2.116604], [1.5e-05, 5.845965, 10.542207], [1.8e-05, 5.845929, 18.96781], [2.922992, 2.923005, 2.1075], [2.922995, 2.922969, 10.533103], [2.922998, 2.922933, 18.958706], [1.523445, 1.400323, 4.212812], [1.523448, 1.400287, 12.638415], [1.523451, 1.400251, 21.064018], [4.445661, 1.523426, 4.212789], [4.445664, 1.52339, 12.638392], [4.445667, 1.523354, 21.063995], [1.400343, 4.322538, 4.212814], [1.400346, 4.322502, 12.638417], [1.400349, 4.322466, 21.06402], [4.322559, 4.445641, 4.212791], [4.322562, 4.445605, 12.638394], [4.322565, 4.445569, 21.063997], [5.845992, 5.845963, 6.308999], [5.845995, 5.845927, 14.734602], [2.923011, 2.922959, 6.318103], [2.923014, 2.922923, 14.743706], [2.923017, 2.922887, 23.169309], [-0.0, -0.0, 0.0], [3e-06, 5.845964, 8.425603], [6e-06, 5.845928, 16.851206], [2.923003, 2.922964, 8.425603], [2.923006, 2.922928, 16.851206], [2e-06, 5.845982, 4.212801], [5e-06, 5.845946, 12.638404], [8e-06, 5.84591, 21.064007], [2.923002, 2.922982, 4.212801], [2.923005, 2.922946, 12.638404], [2.923008, 2.92291, 21.064007], [2.923021, 3.1e-05, 2.111938], [2.923024, -5e-06, 10.537541], [2.923027, 5.845959, 18.963144], [1.9e-05, 2.923044, 2.111936], [2.2e-05, 2.923008, 10.537539], [2.5e-05, 2.922972, 18.963142], [2.922983, 5.845933, 6.313665], [2.922986, 5.845897, 14.739268], [5.845984, 2.92292, 6.313667], [5.845987, 2.922884, 14.73927], [5.84599, 2.922848, 23.164873], [1.26875, 1.652085, 24.922597], [1.26875, 1.652085, 33.181011], [1.26875, 1.652085, 41.439425], [4.19175, 1.270717, 25.547427], [4.19175, 1.270717, 33.805841], [4.19175, 1.270717, 42.064255], [4.191742, 1.270816, 0.312415], [1.654266, 4.575085, 24.922597], [1.654266, 4.575085, 33.181011], [1.654266, 4.575085, 41.439425], [4.577266, 4.193717, 25.547427], [4.577266, 4.193717, 33.805841], [4.577266, 4.193717, 42.064255], [4.577258, 4.193816, 0.312415], [0.409893, 0.046092, 27.299615], [0.409893, 0.046092, 35.558029], [0.409893, 0.046092, 43.816443], [2.513123, 2.969092, 27.299615], [2.513123, 2.969092, 35.558029], [2.513123, 2.969092, 43.816443], [1.26875, 1.652085, 29.676634], [1.26875, 1.652085, 37.935048], [1.26875, 1.652085, 46.193462], [4.19175, 1.270717, 29.051804], [4.19175, 1.270717, 37.310218], [4.19175, 1.270717, 45.568632], [1.654266, 4.575085, 29.676634], [1.654266, 4.575085, 37.935048], [1.654266, 4.575085, 46.193462], [4.577266, 4.193717, 29.051804], [4.577266, 4.193717, 37.310218], [4.577266, 4.193717, 45.568632], [5.436123, 5.79971, 23.170408], [5.436123, 5.79971, 31.428822], [5.436123, 5.79971, 39.687236], [5.436123, 5.79971, 47.94565], [3.332893, 2.87671, 31.428822], [3.332893, 2.87671, 39.687236], [3.332893, 2.87671, 47.94565], [8e-06, 5.845901, 25.235012], [8e-06, 5.845901, 33.493426], [8e-06, 5.845901, 41.75184], [2.923008, 2.922901, 25.235012], [2.923008, 2.922901, 33.493426], [2.923008, 2.922901, 41.75184], [2.923, 2.923, 0.0], [8e-06, 5.845901, 29.364219], [8e-06, 5.845901, 37.622633], [8e-06, 5.845901, 45.881047], [2.923008, 2.922901, 29.364219], [2.923008, 2.922901, 37.622633], [2.923008, 2.922901, 45.881047], [2.966451, 5.772814, 27.299615], [2.966451, 5.772814, 35.558029], [2.966451, 5.772814, 43.816443], [5.802565, 2.849814, 27.299615], [5.802565, 2.849814, 35.558029], [5.802565, 2.849814, 43.816443], [2.879565, 0.072988, 23.170408], [2.879565, 0.072988, 31.428822], [2.879565, 0.072988, 39.687236], [2.879565, 0.072988, 47.94565], [0.043451, 2.995988, 31.428822], [0.043451, 2.995988, 39.687236], [0.043451, 2.995988, 47.94565]]}, "structure_after_relaxing_A": {"symbols": ["O", "O", "O", "O", "O", "O", "O", "O", "O", "O", "O", "O", "O", "O", "O", "O", "O", "O", "O", "O", "O", "O", "O", "O", "O", "O", "O", "O", "O", "O", "O", "O", "O", "Zr", "Zr", "Zr", "Hf", "Hf", "Hf", "Hf", "Hf", "Hf", "Hf", "Hf", "Ba", "Ba", "Ba", "Ba", "Ba", "Ba", "Ba", "Ba", "Ba", "Ba", "Ba", "O", "O", "O", "O", "O", "O", "O", "O", "O", "O", "O", "O", "O", "O", "O", "O", "O", "O", "O", "O", "O", "O", "O", "O", "O", "O", "O", "O", "O", "O", "O", "O", "O", "O", "O", "O", "O", "O", "O", "Zr", "Zr", "Zr", "Zr", "Zr", "Zr", "Zr", "Zr", "Zr", "Zr", "Zr", "Zr", "Zr", "Pb", "Pb", "Pb", "Pb", "Pb", "Pb", "Pb", "Pb", "Pb", "Pb", "Pb", "Pb", "Pb"], "cell": [[5.846, 0.0, 0.0], [0.0, 5.846, 0.0], [8e-06, -9.9e-05, 50.010254]], "positions": [[1.314294, 1.614199, 49.964289], [1.377, 1.556403, 8.425592], [1.391428, 1.54223, 16.827139], [4.289562, 1.376961, 8.425615], [4.307055, 1.39446, 16.868818], [1.6076, 4.536951, 49.965249], [1.556445, 4.468967, 8.425591], [1.542314, 4.455166, 16.818753], [4.469007, 4.289525, 8.425614], [4.452795, 4.306453, 16.858638], [0.062102, 0.006969, 2.137261], [1.5e-05, 5.845965, 10.542207], [0.054023, 5.828675, 18.957759], [2.860067, 2.928742, 2.140335], [2.922995, 2.922969, 10.533103], [2.867495, 2.930368, 18.94523], [1.527728, 1.395673, 4.265329], [1.523448, 1.400287, 12.638415], [1.489264, 1.430256, 21.083068], [4.444905, 1.522469, 4.211234], [4.445664, 1.52339, 12.638392], [4.418414, 1.490228, 20.936339], [1.395483, 4.318375, 4.264528], [1.400346, 4.322502, 12.638417], [1.408589, 4.327827, 21.107797], [4.323566, 4.445011, 4.210776], [4.322562, 4.445605, 12.638394], [4.361946, 4.403491, 20.980456], [5.829301, 5.8473, 6.319905], [5.845995, 5.845927, 14.734602], [2.938598, 2.924602, 6.331124], [2.923014, 2.922923, 14.743706], [3.071174, 2.738838, 23.134377], [-0.002167, 0.042848, 0.031983], [3e-06, 5.845964, 8.425603], [0.006077, 5.845409, 16.843737], [2.923003, 2.922964, 8.425603], [2.919069, 2.92518, 16.842501], [0.003828, 5.846471, 4.231485], [5e-06, 5.845946, 12.638404], [0.011392, 5.852748, 21.038623], [2.919143, 2.923366, 4.237037], [2.923005, 2.922946, 12.638404], [2.935162, 2.941503, 21.033361], [2.921499, 0.002978, 2.150348], [2.923024, -5e-06, 10.537541], [2.932165, 5.854498, 18.961094], [0.002431, 2.926143, 2.150254], [2.2e-05, 2.923008, 10.537539], [0.000572, 2.924743, 18.942165], [2.924185, 5.845037, 6.326093], [2.922986, 5.845897, 14.739268], [5.844933, 2.922117, 6.326068], [5.845987, 2.922884, 14.73927], [5.876328, 2.967361, 23.089826], [1.244148, 1.658398, 25.152289], [1.26875, 1.652085, 33.181011], [1.317942, 1.593434, 41.436508], [4.127569, 1.181685, 25.349748], [4.19175, 1.270717, 33.805841], [4.180435, 1.244778, 41.991818], [4.184409, 1.259545, 0.141976], [1.686815, 4.586694, 24.951152], [1.654266, 4.575085, 33.181011], [1.604592, 4.516446, 41.436029], [4.630964, 4.117043, 25.384854], [4.577266, 4.193717, 33.805841], [4.587929, 4.167915, 41.991504], [4.582988, 4.183125, 0.143505], [0.356811, -0.231871, 27.301116], [0.409893, 0.046092, 35.558029], [0.254316, -0.172373, 43.819415], [2.610978, 3.127172, 27.303792], [2.513123, 2.969092, 35.558029], [2.667614, 2.751642, 43.819496], [1.285272, 1.633389, 29.59953], [1.26875, 1.652085, 37.935048], [1.328737, 1.591235, 46.130103], [4.177025, 1.247134, 29.089174], [4.19175, 1.270717, 37.310218], [4.148891, 1.199902, 45.719844], [1.66625, 4.575489, 29.680057], [1.654266, 4.575085, 37.935048], [1.592136, 4.513596, 46.130126], [4.613062, 4.157518, 29.128279], [4.577266, 4.193717, 37.310218], [4.618802, 4.12272, 45.720431], [5.586597, 5.875324, 23.140034], [5.463048, 5.721055, 31.426573], [5.436123, 5.79971, 39.687236], [5.503331, 5.694961, 47.954475], [3.33981, 2.933909, 31.434744], [3.332893, 2.87671, 39.687236], [3.263967, 2.772416, 47.955233], [0.031769, 5.859472, 25.221268], [8e-06, 5.845901, 33.493426], [-0.007149, 5.891552, 41.726816], [2.911261, 2.923484, 25.231188], [2.923008, 2.922901, 33.493426], [2.929884, 2.968559, 41.727097], [2.924327, 2.966108, 0.034205], [-0.031016, 5.885065, 29.375364], [8e-06, 5.845901, 37.622633], [0.035295, 5.921903, 45.892078], [2.936975, 2.908763, 29.383846], [2.923008, 2.922901, 37.622633], [2.886079, 2.998819, 45.892446], [2.861362, 5.696631, 27.269387], [2.966451, 5.772814, 35.558029], [2.97822, 6.131328, 43.838733], [5.840646, 3.081412, 27.293424], [5.802565, 2.849814, 35.558029], [5.789914, 3.208486, 43.839045], [3.08265, 0.206241, 23.149025], [2.846089, 0.022719, 31.419739], [2.879565, 0.072988, 39.687236], [3.027306, 0.298762, 47.972486], [0.011384, 3.090099, 31.409714], [0.043451, 2.995988, 39.687236], [-0.105509, 3.220757, 47.969674]]}}, "run_times": ["r²SCAN relaxation of a strained layer in the DFT code, 4 runs (20 atoms): 27 to 132 s each on 16 vCPUs (AMD EPYC, Intel Xeon).", "r²SCAN bands and permittivity of a strained layer in the DFT code, 2 runs (20 atoms): 106 to 126 s each on 16 vCPUs (Intel Xeon).", "r²SCAN, HSE06, dielectric-dependent hybrid and spin–orbit levels of a strained layer in the DFT code, 2 runs (20 atoms): 105 to 198 s each on 16 vCPUs (AMD EPYC, Intel Xeon).", "r²SCAN relaxation of the superlattice (120 atoms): 460 s on 16 vCPUs (Intel Xeon)."]}